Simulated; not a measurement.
{"formula": "Bi2HgF12", "space_group": "P-1", "property": "spin–orbit splittings at the band edges", "method": {"name": "r²SCAN with spin–orbit coupling", "program": "dft", "known_error": "In our tests on 11 semiconductors with no atom heavier than tellurium, r²SCAN's split-off energies were typically 5% under the measured ones (in Carrier and Wei, arXiv:cond-mat/0403409), while its gaps are usually too narrow, and its spin splittings have had only one test against measurement (Sakano et al., arXiv:1205.3005)."}, "notes": ["The bands, and so the gap, were made self-consistent with spin–orbit coupling, with no atom moved.", "The crystal has an inversion, which with time reversal keeps every level twofold, so no band's spins are split.", "The remaining notes are on the crystal's structure and ground state.", "The gap of a halide in r²SCAN+rVV10 is typically 25 to 35% too narrow, by our tests.", "With spin–orbit coupling a gap in r²SCAN+rVV10 is usually too narrow, so it needn't be nearer the real one than the gap without."], "caution": "Some of these results are doubtful; see the notes after them.", "values": {"r²SCAN_gap_without_the_coupling_eV": 2.29, "r²SCAN_gap_with_the_coupling_eV": 2.18, "valence_top_at": "Γ", "conduction_bottom_at": "Γ", "valence_spin_splitting_meV": 0, "valence_spin_splitting_coefficient_α_eV_Å": 0, "conduction_spin_splitting_meV": 0, "conduction_spin_splitting_coefficient_α_eV_Å": 0}, "structure": {"cell": {"a": 5.04, "b": 5.603, "c": 8.808, "alpha": 102.97, "beta": 92.12, "gamma": 114.78}, "sites": [["Bi", "2i", 0.236, 0.4717, 0.7168], ["Hg", "1a", 0, 0, 0], ["F", "2i", 0.1856, 0.7322, 0.6139], ["F", "2i", 0.1853, 0.7627, 0.2815], ["F", "2i", 0.2284, 0.7207, 0.927], ["F", "2i", 0.3158, 0.2591, 0.8612], ["F", "2i", 0.3047, 0.243, 0.5332], ["F", "2i", 0.3182, 0.2913, 0.2248]], "relaxed_in": "r²SCAN+rVV10", "starting_structure": "a guess, made by putting other elements into another crystal's structure, and relaxing or resizing it with learned potentials"}, "ground_state": {"method": "r²SCAN+rVV10", "program": "dft", "energy_above_hull_meV_per_atom": 0, "magnetic_order": "none"}, "notes_on_the_results": {"notes": ["Without the coupling, the valence edge at Γ has three levels within 538 meV. With it, the second pair of levels there lies 215 meV lower than the first, and the third 676 meV lower. The closest fit to one threefold level has a split-off energy of 381 meV. That doesn't count as a value, since levels so far apart may be unrelated, and fit by chance.", "Without the coupling, the conduction edge isn't a threefold level that lies clear of the other bands, so it gets no split-off energy."]}, "run_times": {"this_property": ["r²SCAN single point (15 atoms, 48 k-points): 16 s on 4 vCPUs (Intel Xeon).", "r²SCAN single point (15 atoms, 216 k-points): 12 s on 16 vCPUs (Intel Xeon).", "r²SCAN single point with band energies (15 atoms, 48 k-points, bands at 189 k-points): 11 s on 16 vCPUs (Intel Xeon).", "r²SCAN single point with band energies (15 atoms, 48 k-points, bands at 8 k-points): 16 s on 4 vCPUs (Intel Xeon).", "r²SCAN+SOC single point with band energies (15 atoms, 48 k-points, with a search for the band edges over many further k-points): 22 s on 16 vCPUs (Intel Xeon).", "Together these used 14 vCPU-minutes."]}}